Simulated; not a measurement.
{"material": "amorphous Ti₀.₆Hf₀.₄O₂ on 4H-SiC", "family": "amorphous insulators on GaN and silicon carbide", "design": {"channel": "4H-SiC", "host": "Ti", "guest": "Hf", "share": 0.4, "nitrogen": 0}, "what": "one periodic stack of amorphous Ti₀.₆Hf₀.₄O₂ and 4H-SiC(0001), with two interfaces", "formula": "Hf13Ti19C120H24O76Si120", "method": "Quenched from the melt with the learned potential PET-MAD, and partly relaxed in r²SCAN with the channel's inner planes held. The barriers use this stack's line-up, HSE06 edges for the channel, and dielectric-dependent PBE0 edges for the vibrating glass. The channel is two mirrored halves, whose backs are capped with hydrogen and face each other across a gap.", "check_against_measurements": {"summary": "Barriers for holes were compared with 18 photoemission values from three groups, mostly of simple oxides on GaN. A change of insulator within one group's values was 0.63 eV off, against 1.03 eV for predicting no change, but among the metal oxides alone it was hardly better than predicting no change. Barriers for electrons failed the same check (1.6 eV off, no better than no change), and oxynitrides, the interface's own dipole and the other properties are unchecked.", "properties": {"barrier for holes": {"bar": "missed, with an error in a change of 0.63 eV, where 0.5 was allowed and predicting no change gives 1.03", "least_change_taken_as_resolved": "0.65 eV"}}, "failed": {"barrier for electrons": "an error in a change of 1.63 eV, against a bar of 0.50 and 1.60 for predicting no change"}}, "known_limit": "Against 12 measured cases on GaN and SiC, ten of this method's conduction edges were within about 0.8 eV, as often high as low. MgO's was about 3 eV too low, and that of an oxide of Al and Ti 1.5 eV too high. So a change in the barrier for electrons between insulators was no better than predicting none.", "caveats": ["By our own rule, a cell is partly crystallised if its cations' strongest Bragg peak is over half a perfect crystal's. Glassy ones have 0.15 to 0.4 of it, and some lie between.", "The hybrid's gaps of these glasses can miss those of real films by about 2 eV either way. Silica's is 9.9 eV against a measured 8.9 (Afanas'ev and Stesmans, 2000), and MgO's barriers on GaN are 2.3 eV for holes and 0.1 for electrons, against a measured 1.2 and 2.8 (Supardan and colleagues, 2019)."], "quench_ps": 13.8, "partly_crystallised": false, "strongest_bragg_peak_of_the_cations": 0.274, "barriers_ev": {"electrons": 0.37, "holes": 1.409}, "r2scan_gap_at_one_k_point_ev": 1.615, "largest_force_left_ev_angstrom": 0.251, "structure_from_learned_potential": {"lattice_angstrom": [[9.228, 5.328, 0.0], [-9.228, 5.328, 0.0], [0.0, 0.0, 43.295]], "sites_fractional": [["Si", 0.9975, 0.5069, 0.6334], ["Si", 0.1709, 0.8432, 0.6343], ["Si", 0.9991, 0.0041, 0.6329], ["Si", 0.1609, 0.3308, 0.6336], ["Si", 0.3328, 0.6682, 0.6336], ["Si", 0.3376, 0.1723, 0.6345], ["Si", 0.4992, 0.4992, 0.6325], ["Si", 0.6681, 0.8358, 0.6315], ["Si", 0.5039, 0.0065, 0.6341], ["Si", 0.6717, 0.3365, 0.6321], ["Si", 0.8293, 0.6673, 0.633], ["Si", 0.8338, 0.1705, 0.6304], ["C", 0.1672, 0.6721, 0.6197], ["C", 0.3376, 0.0061, 0.619], ["C", 0.1693, 0.1684, 0.6188], ["C", 0.331, 0.4994, 0.6194], ["C", 0.4994, 0.8369, 0.6192], ["C", 0.5028, 0.335, 0.6186], ["C", 0.6646, 0.6669, 0.6176], ["C", 0.8337, 0.0033, 0.6172], ["C", 0.6669, 0.1689, 0.6176], ["C", 0.8328, 0.5039, 0.6175], ["C", 0.9992, 0.8352, 0.6198], ["C", 0.9999, 0.3398, 0.6182], ["Si", 0.1667, 0.6677, 0.5755], ["Si", 0.3342, 0.0012, 0.5753], ["Si", 0.1675, 0.1669, 0.5752], ["Si", 0.3327, 0.4997, 0.5753], ["Si", 0.4995, 0.8341, 0.5752], ["Si", 0.5002, 0.3333, 0.5749], ["Si", 0.6663, 0.6663, 0.5746], ["Si", 0.8335, 0.0005, 0.5743], ["Si", 0.6661, 0.1667, 0.5744], ["Si", 0.8332, 0.5006, 0.5745], ["Si", 0.9999, 0.8335, 0.5755], ["Si", 0.0002, 0.3349, 0.5748], ["C", 0.1667, 0.5, 0.5604], ["C", 0.3333, 0.8333, 0.5604], ["C", 0.1667, 1.0, 0.5604], ["C", 0.3333, 0.3333, 0.5604], ["C", 0.5, 0.6667, 0.5604], ["C", 0.5, 0.1667, 0.5604], ["C", 0.6667, 0.5, 0.5604], ["C", 0.8333, 0.8333, 0.5604], ["C", 0.6667, 1.0, 0.5604], ["C", 0.8333, 0.3333, 0.5604], ["C", 0.0, 0.6667, 0.5604], ["C", 0.0, 0.1667, 0.5604], ["Si", 0.1667, 0.5, 0.5167], ["Si", 0.3333, 0.8333, 0.5167], ["Si", 0.1667, 1.0, 0.5167], ["Si", 0.3333, 0.3333, 0.5167], ["Si", 0.5, 0.6667, 0.5167], ["Si", 0.5, 0.1667, 0.5167], ["Si", 0.6667, 0.5, 0.5167], ["Si", 0.8333, 0.8333, 0.5167], ["Si", 0.6667, 1.0, 0.5167], ["Si", 0.8333, 0.3333, 0.5167], ["Si", 0.0, 0.6667, 0.5167], ["Si", 0.0, 0.1667, 0.5167], ["C", 0.1667, 0.6667, 0.5021], ["C", 0.3333, 0.0, 0.5021], ["C", 0.1667, 0.1667, 0.5021], ["C", 0.3333, 0.5, 0.5021], ["C", 0.5, 0.8333, 0.5021], ["C", 0.5, 0.3333, 0.5021], ["C", 0.6667, 0.6667, 0.5021], ["C", 0.8333, 0.0, 0.5021], ["C", 0.6667, 0.1667, 0.5021], ["C", 0.8333, 0.5, 0.5021], ["C", 0.0, 0.8333, 0.5021], ["C", 0.0, 0.3333, 0.5021], ["Si", 0.1667, 0.6667, 0.4585], ["Si", 0.3333, 0.0, 0.4585], ["Si", 0.1667, 0.1667, 0.4585], ["Si", 0.3333, 0.5, 0.4585], ["Si", 0.5, 0.8333, 0.4585], ["Si", 0.5, 0.3333, 0.4585], ["Si", 0.6667, 0.6667, 0.4585], ["Si", 0.8333, 0.0, 0.4585], ["Si", 0.6667, 0.1667, 0.4585], ["Si", 0.8333, 0.5, 0.4585], ["Si", 0.0, 0.8333, 0.4585], ["Si", 0.0, 0.3333, 0.4585], ["C", 1.0, 0.5, 0.4441], ["C", 0.1667, 0.8333, 0.4441], ["C", 0.0, 0.0, 0.4441], ["C", 0.1667, 0.3333, 0.4441], ["C", 0.3333, 0.6667, 0.4441], ["C", 0.3333, 0.1667, 0.4441], ["C", 0.5, 0.5, 0.4441], ["C", 0.6667, 0.8333, 0.4441], ["C", 0.5, 1.0, 0.4441], ["C", 0.6667, 0.3333, 0.4441], ["C", 0.8333, 0.6667, 0.4441], ["C", 0.8333, 0.1667, 0.4441], ["Si", 1.0, 0.5, 0.4003], ["Si", 0.1667, 0.8333, 0.4003], ["Si", 0.0, 0.0, 0.4003], ["Si", 0.1667, 0.3333, 0.4003], ["Si", 0.3333, 0.6667, 0.4003], ["Si", 0.3333, 0.1667, 0.4003], ["Si", 0.5, 0.5, 0.4003], ["Si", 0.6667, 0.8333, 0.4003], ["Si", 0.5, 1.0, 0.4003], ["Si", 0.6667, 0.3333, 0.4003], ["Si", 0.8333, 0.6667, 0.4003], ["Si", 0.8333, 0.1667, 0.4003], ["C", 0.1667, 0.6667, 0.3858], ["C", 0.3333, 0.0, 0.3858], ["C", 0.1667, 0.1667, 0.3858], ["C", 0.3333, 0.5, 0.3858], ["C", 0.5, 0.8333, 0.3858], ["C", 0.5, 0.3333, 0.3858], ["C", 0.6667, 0.6667, 0.3858], ["C", 0.8333, 0.0, 0.3858], ["C", 0.6667, 0.1667, 0.3858], ["C", 0.8333, 0.5, 0.3858], ["C", 0.0, 0.8333, 0.3858], ["C", 0.0, 0.3333, 0.3858], ["H", 0.1667, 0.6667, 0.3611], ["H", 0.3333, 0.0, 0.3611], ["H", 0.1667, 0.1667, 0.3611], ["H", 0.3333, 0.5, 0.3611], ["H", 0.5, 0.8333, 0.3611], ["H", 0.5, 0.3333, 0.3611], ["H", 0.6667, 0.6667, 0.3611], ["H", 0.8333, 0.0, 0.3611], ["H", 0.6667, 0.1667, 0.3611], ["H", 0.8333, 0.5, 0.3611], ["H", 0.0, 0.8333, 0.3611], ["H", 0.0, 0.3333, 0.3611], ["Si", 0.9978, 0.4979, 0.9992], ["Si", 0.1674, 0.8342, 0.0078], ["Si", 0.9988, 0.0047, 0.9983], ["Si", 0.1643, 0.3351, 0.9994], ["Si", 0.3369, 0.6691, 0.9989], ["Si", 0.3329, 0.168, 0.9998], ["Si", 0.5032, 0.5031, 0.0002], ["Si", 0.6719, 0.8345, 0.9989], ["Si", 0.5047, 0.003, 0.9989], ["Si", 0.6685, 0.3333, 0.9987], ["Si", 0.8308, 0.6643, 0.9996], ["Si", 0.8342, 0.1675, 0.9998], ["C", 0.1671, 0.6659, 0.0138], ["C", 0.3355, 0.0009, 0.0144], ["C", 0.1666, 0.1682, 0.0138], ["C", 0.3339, 0.5014, 0.0137], ["C", 0.503, 0.835, 0.0132], ["C", 0.5012, 0.3337, 0.0137], ["C", 0.6692, 0.6689, 0.0152], ["C", 0.8338, 0.0015, 0.0147], ["C", 0.6679, 0.1681, 0.0146], ["C", 0.8338, 0.5006, 0.0143], ["C", 0.9996, 0.8349, 0.0131], ["C", 0.9991, 0.3347, 0.0148], ["Si", 0.1667, 0.6656, 0.0587], ["Si", 0.3346, 0.0009, 0.0588], ["Si", 0.1663, 0.1674, 0.0576], ["Si", 0.3336, 0.5003, 0.0577], ["Si", 0.5014, 0.8337, 0.0574], ["Si", 0.5005, 0.3337, 0.0577], ["Si", 0.667, 0.667, 0.0582], ["Si", 0.8332, 0.0005, 0.0579], ["Si", 0.6673, 0.167, 0.0579], ["Si", 0.8327, 0.4993, 0.0578], ["Si", 0.999, 0.8337, 0.0585], ["Si", 0.9993, 0.3331, 0.0581], ["C", 0.1667, 0.5, 0.0726], ["C", 0.3333, 0.8333, 0.0726], ["C", 0.1667, 1.0, 0.0726], ["C", 0.3333, 0.3333, 0.0726], ["C", 0.5, 0.6667, 0.0726], ["C", 0.5, 0.1667, 0.0726], ["C", 0.6667, 0.5, 0.0726], ["C", 0.8333, 0.8333, 0.0726], ["C", 0.6667, 1.0, 0.0726], ["C", 0.8333, 0.3333, 0.0726], ["C", 0.0, 0.6667, 0.0726], ["C", 0.0, 0.1667, 0.0726], ["Si", 0.1667, 0.5, 0.1163], ["Si", 0.3333, 0.8333, 0.1163], ["Si", 0.1667, 1.0, 0.1163], ["Si", 0.3333, 0.3333, 0.1163], ["Si", 0.5, 0.6667, 0.1163], ["Si", 0.5, 0.1667, 0.1163], ["Si", 0.6667, 0.5, 0.1163], ["Si", 0.8333, 0.8333, 0.1163], ["Si", 0.6667, 1.0, 0.1163], ["Si", 0.8333, 0.3333, 0.1163], ["Si", 0.0, 0.6667, 0.1163], ["Si", 0.0, 0.1667, 0.1163], ["C", 0.1667, 0.6667, 0.1309], ["C", 0.3333, 0.0, 0.1309], ["C", 0.1667, 0.1667, 0.1309], ["C", 0.3333, 0.5, 0.1309], ["C", 0.5, 0.8333, 0.1309], ["C", 0.5, 0.3333, 0.1309], ["C", 0.6667, 0.6667, 0.1309], ["C", 0.8333, 0.0, 0.1309], ["C", 0.6667, 0.1667, 0.1309], ["C", 0.8333, 0.5, 0.1309], ["C", 0.0, 0.8333, 0.1309], ["C", 0.0, 0.3333, 0.1309], ["Si", 0.1667, 0.6667, 0.1745], ["Si", 0.3333, 0.0, 0.1745], ["Si", 0.1667, 0.1667, 0.1745], ["Si", 0.3333, 0.5, 0.1745], ["Si", 0.5, 0.8333, 0.1745], ["Si", 0.5, 0.3333, 0.1745], ["Si", 0.6667, 0.6667, 0.1745], ["Si", 0.8333, 0.0, 0.1745], ["Si", 0.6667, 0.1667, 0.1745], ["Si", 0.8333, 0.5, 0.1745], ["Si", 0.0, 0.8333, 0.1745], ["Si", 0.0, 0.3333, 0.1745], ["C", 1.0, 0.5, 0.1889], ["C", 0.1667, 0.8333, 0.1889], ["C", 0.0, 0.0, 0.1889], ["C", 0.1667, 0.3333, 0.1889], ["C", 0.3333, 0.6667, 0.1889], ["C", 0.3333, 0.1667, 0.1889], ["C", 0.5, 0.5, 0.1889], ["C", 0.6667, 0.8333, 0.1889], ["C", 0.5, 1.0, 0.1889], ["C", 0.6667, 0.3333, 0.1889], ["C", 0.8333, 0.6667, 0.1889], ["C", 0.8333, 0.1667, 0.1889], ["Si", 1.0, 0.5, 0.2326], ["Si", 0.1667, 0.8333, 0.2326], ["Si", 0.0, 0.0, 0.2326], ["Si", 0.1667, 0.3333, 0.2326], ["Si", 0.3333, 0.6667, 0.2326], ["Si", 0.3333, 0.1667, 0.2326], ["Si", 0.5, 0.5, 0.2326], ["Si", 0.6667, 0.8333, 0.2326], ["Si", 0.5, 1.0, 0.2326], ["Si", 0.6667, 0.3333, 0.2326], ["Si", 0.8333, 0.6667, 0.2326], ["Si", 0.8333, 0.1667, 0.2326], ["C", 0.1667, 0.6667, 0.2472], ["C", 0.3333, 0.0, 0.2472], ["C", 0.1667, 0.1667, 0.2472], ["C", 0.3333, 0.5, 0.2472], ["C", 0.5, 0.8333, 0.2472], ["C", 0.5, 0.3333, 0.2472], ["C", 0.6667, 0.6667, 0.2472], ["C", 0.8333, 0.0, 0.2472], ["C", 0.6667, 0.1667, 0.2472], ["C", 0.8333, 0.5, 0.2472], ["C", 0.0, 0.8333, 0.2472], ["C", 0.0, 0.3333, 0.2472], ["H", 0.1667, 0.6667, 0.2719], ["H", 0.3333, 0.0, 0.2719], ["H", 0.1667, 0.1667, 0.2719], ["H", 0.3333, 0.5, 0.2719], ["H", 0.5, 0.8333, 0.2719], ["H", 0.5, 0.3333, 0.2719], ["H", 0.6667, 0.6667, 0.2719], ["H", 0.8333, 0.0, 0.2719], ["H", 0.6667, 0.1667, 0.2719], ["H", 0.8333, 0.5, 0.2719], ["H", 0.0, 0.8333, 0.2719], ["H", 0.0, 0.3333, 0.2719], ["O", 0.6732, 0.9669, 0.7791], ["O", 0.9963, 0.4988, 0.9615], ["Ti", 0.3335, 0.1408, 0.9212], ["Ti", 0.333, 0.6545, 0.9198], ["Hf", 0.6128, 0.6813, 0.7011], ["Hf", 0.4166, 0.45, 0.8786], ["O", 0.9824, 0.0008, 0.9614], ["Hf", 0.1278, 0.6953, 0.7552], ["O", 0.4119, 0.6073, 0.8529], ["O", 0.0997, 0.2881, 0.7268], ["O", 0.1718, 0.1, 0.7975], ["Ti", 0.471, 0.3451, 0.7055], ["O", 0.492, 0.6295, 0.9103], ["O", 0.6982, 0.0113, 0.9129], ["O", 0.6943, 0.9064, 0.8405], ["O", 0.8292, 0.1719, 0.6685], ["O", 0.1922, 0.9797, 0.9055], ["O", 0.2142, 0.3619, 0.7835], ["O", 0.802, 0.3613, 0.7252], ["O", 0.0252, 0.8532, 0.8492], ["Ti", 0.0033, 0.505, 0.8251], ["O", 0.6714, 0.1534, 0.8431], ["O", 0.7859, 0.2636, 0.7824], ["O", 0.6481, 0.4921, 0.7161], ["O", 0.3307, 0.6643, 0.762], ["O", 0.2285, 0.0445, 0.7286], ["O", 0.8078, 0.1325, 0.7229], ["O", 0.5213, 0.5216, 0.963], ["O", 0.8173, 0.8441, 0.9045], ["O", 0.694, 0.3377, 0.6702], ["Hf", 0.1617, 0.1683, 0.7536], ["O", 0.9796, 0.0255, 0.7287], ["O", 0.9982, 0.328, 0.8299], ["Hf", 0.8517, 0.5171, 0.9302], ["O", 0.824, 0.6563, 0.9618], ["O", 0.9782, 0.5228, 0.6707], ["Hf", 0.1615, 0.9181, 0.8122], ["O", 0.4509, 0.8226, 0.8121], ["O", 0.1282, 0.3037, 0.6702], ["O", 0.674, 0.828, 0.6684], ["O", 0.3249, 0.7933, 0.8994], ["O", 0.1808, 0.4817, 0.9078], ["O", 0.3237, 0.2926, 0.9086], ["Ti", 0.8494, 0.5315, 0.6978], ["Ti", 0.4596, 0.8818, 0.7734], ["Ti", 0.8373, 0.7004, 0.7641], ["O", 0.3311, 0.153, 0.9629], ["O", 0.0056, 0.7467, 0.7856], ["O", 0.8332, 0.1645, 0.9617], ["O", 0.546, 0.3894, 0.8585], ["O", 0.1925, 0.8785, 0.6712], ["O", 0.3199, 0.9968, 0.8448], ["O", 0.0007, 0.6585, 0.9035], ["O", 0.3846, 0.3196, 0.7447], ["O", 0.5058, 0.0694, 0.7676], ["Hf", 0.7934, 0.1087, 0.8165], ["O", 0.5251, 0.1978, 0.717], ["O", 0.8492, 0.3358, 0.9141], ["Ti", 0.8174, 0.9618, 0.7559], ["O", 0.5162, 0.5973, 0.7919], ["O", 0.9889, 0.169, 0.9123], ["Ti", 0.0284, 0.3347, 0.9302], ["O", 0.6838, 0.5346, 0.9115], ["Ti", 0.9803, 0.1531, 0.6952], ["Hf", 0.6211, 0.2783, 0.7655], ["Ti", 0.8478, 0.9987, 0.9309], ["Hf", 0.9638, 0.3395, 0.7508], ["Ti", 0.3204, 0.0005, 0.7017], ["O", 0.6877, 0.8296, 0.961], ["O", 0.5116, 0.0192, 0.9619], ["Ti", 0.3735, 0.511, 0.7649], ["O", 0.5281, 0.8093, 0.7196], ["O", 0.9421, 0.6661, 0.7302], ["Hf", 0.5088, 0.1777, 0.8509], ["O", 0.9548, 0.154, 0.7775], ["O", 0.7523, 0.7722, 0.735], ["O", 0.9878, 0.0169, 0.67], ["O", 0.256, 0.3145, 0.8487], ["O", 0.8569, 0.8655, 0.7853], ["O", 0.3555, 0.1857, 0.6728], ["O", 0.0351, 0.5122, 0.7827], ["Ti", 0.1196, 0.2426, 0.822], ["O", 0.2693, 0.8602, 0.7829], ["Ti", 0.6724, 0.4931, 0.8237], ["Ti", 0.6506, 0.6522, 0.935], ["O", 0.9571, 0.076, 0.8386], ["Hf", 0.6584, 0.1538, 0.9305], ["Ti", 0.5391, 0.7252, 0.8264], ["O", 0.7184, 0.519, 0.7795], ["Ti", 0.6875, 0.1816, 0.6973], ["O", 0.1471, 0.3381, 0.9624], ["O", 0.3318, 0.6769, 0.9615], ["O", 0.5454, 0.2892, 0.8081], ["O", 0.8277, 0.4875, 0.8354], ["O", 0.6819, 0.3335, 0.9609], ["O", 0.5069, 0.1628, 0.9006], ["Hf", 0.8492, 0.8691, 0.8588], ["O", 0.5006, 0.4916, 0.6704], ["O", 0.8107, 0.6513, 0.671], ["O", 0.3314, 0.6656, 0.6711], ["O", 0.4101, 0.5401, 0.7207], ["Hf", 0.1613, 0.8078, 0.8804], ["O", 0.7019, 0.6712, 0.8393], ["O", 0.1331, 0.6726, 0.8413], ["Ti", 0.3361, 0.6767, 0.7134], ["O", 0.115, 0.5378, 0.7263], ["O", 0.5209, 0.0328, 0.6725], ["O", 0.2961, 0.8329, 0.7232]]}, "structure_after_r2scan": {"lattice_angstrom": [[9.228, 5.328, 0.0], [-9.228, 5.328, 0.0], [0.0, 0.0, 43.295]], "sites_fractional": [["Si", 0.9971, 0.5032, 0.6331], ["Si", 0.1702, 0.8385, 0.6341], ["Si", 0.9988, 0.001, 0.6328], ["Si", 0.1603, 0.3278, 0.6335], ["Si", 0.3321, 0.6647, 0.6329], ["Si", 0.3363, 0.167, 0.6339], ["Si", 0.4986, 0.4946, 0.6323], ["Si", 0.6658, 0.8316, 0.6324], ["Si", 0.5033, 0.0021, 0.634], ["Si", 0.671, 0.3325, 0.6323], ["Si", 0.8287, 0.6639, 0.6333], ["Si", 0.8334, 0.1671, 0.6306], ["C", 0.1664, 0.6686, 0.6195], ["C", 0.3365, 0.0017, 0.619], ["C", 0.1686, 0.1656, 0.6188], ["C", 0.3308, 0.4962, 0.6194], ["C", 0.4991, 0.8335, 0.6192], ["C", 0.502, 0.3309, 0.6185], ["C", 0.6643, 0.6644, 0.6181], ["C", 0.8322, 0.9993, 0.6177], ["C", 0.6667, 0.1657, 0.6177], ["C", 0.8321, 0.501, 0.6178], ["C", 0.9987, 0.8322, 0.6201], ["C", 0.9992, 0.3364, 0.6183], ["Si", 0.1664, 0.6671, 0.5753], ["Si", 0.3341, 0.0004, 0.5752], ["Si", 0.1674, 0.1664, 0.5752], ["Si", 0.3325, 0.4989, 0.5753], ["Si", 0.4997, 0.8337, 0.5752], ["Si", 0.5003, 0.3326, 0.5749], ["Si", 0.6663, 0.6661, 0.5747], ["Si", 0.833, 0.9996, 0.5745], ["Si", 0.6661, 0.1662, 0.5745], ["Si", 0.8329, 0.5002, 0.5746], ["Si", 0.9997, 0.8329, 0.5755], ["Si", 0.0001, 0.3344, 0.5748], ["C", 0.1667, 0.5, 0.5604], ["C", 0.3333, 0.8333, 0.5604], ["C", 0.1667, 1.0, 0.5604], ["C", 0.3333, 0.3333, 0.5604], ["C", 0.5, 0.6667, 0.5604], ["C", 0.5, 0.1667, 0.5604], ["C", 0.6667, 0.5, 0.5604], ["C", 0.8333, 0.8333, 0.5604], ["C", 0.6667, 1.0, 0.5604], ["C", 0.8333, 0.3333, 0.5604], ["C", 0.0, 0.6667, 0.5604], ["C", 0.0, 0.1667, 0.5604], ["Si", 0.1667, 0.5, 0.5167], ["Si", 0.3333, 0.8333, 0.5167], ["Si", 0.1667, 1.0, 0.5167], ["Si", 0.3333, 0.3333, 0.5167], ["Si", 0.5, 0.6667, 0.5167], ["Si", 0.5, 0.1667, 0.5167], ["Si", 0.6667, 0.5, 0.5167], ["Si", 0.8333, 0.8333, 0.5167], ["Si", 0.6667, 1.0, 0.5167], ["Si", 0.8333, 0.3333, 0.5167], ["Si", 0.0, 0.6667, 0.5167], ["Si", 0.0, 0.1667, 0.5167], ["C", 0.1667, 0.6667, 0.5021], ["C", 0.3333, 0.0, 0.5021], ["C", 0.1667, 0.1667, 0.5021], ["C", 0.3333, 0.5, 0.5021], ["C", 0.5, 0.8333, 0.5021], ["C", 0.5, 0.3333, 0.5021], ["C", 0.6667, 0.6667, 0.5021], ["C", 0.8333, 0.0, 0.5021], ["C", 0.6667, 0.1667, 0.5021], ["C", 0.8333, 0.5, 0.5021], ["C", 0.0, 0.8333, 0.5021], ["C", 0.0, 0.3333, 0.5021], ["Si", 0.1667, 0.6667, 0.4585], ["Si", 0.3333, 0.0, 0.4585], ["Si", 0.1667, 0.1667, 0.4585], ["Si", 0.3333, 0.5, 0.4585], ["Si", 0.5, 0.8333, 0.4585], ["Si", 0.5, 0.3333, 0.4585], ["Si", 0.6667, 0.6667, 0.4585], ["Si", 0.8333, 0.0, 0.4585], ["Si", 0.6667, 0.1667, 0.4585], ["Si", 0.8333, 0.5, 0.4585], ["Si", 0.0, 0.8333, 0.4585], ["Si", 0.0, 0.3333, 0.4585], ["C", 1.0, 0.5, 0.4441], ["C", 0.1667, 0.8333, 0.4441], ["C", 0.0, 0.0, 0.4441], ["C", 0.1667, 0.3333, 0.4441], ["C", 0.3333, 0.6667, 0.4441], ["C", 0.3333, 0.1667, 0.4441], ["C", 0.5, 0.5, 0.4441], ["C", 0.6667, 0.8333, 0.4441], ["C", 0.5, 1.0, 0.4441], ["C", 0.6667, 0.3333, 0.4441], ["C", 0.8333, 0.6667, 0.4441], ["C", 0.8333, 0.1667, 0.4441], ["Si", 1.0, 0.5, 0.4003], ["Si", 0.1667, 0.8333, 0.4003], ["Si", 0.0, 0.0, 0.4003], ["Si", 0.1667, 0.3333, 0.4003], ["Si", 0.3333, 0.6667, 0.4003], ["Si", 0.3333, 0.1667, 0.4003], ["Si", 0.5, 0.5, 0.4003], ["Si", 0.6667, 0.8333, 0.4003], ["Si", 0.5, 1.0, 0.4003], ["Si", 0.6667, 0.3333, 0.4003], ["Si", 0.8333, 0.6667, 0.4003], ["Si", 0.8333, 0.1667, 0.4003], ["C", 0.1667, 0.6667, 0.3858], ["C", 0.3333, 0.0, 0.3858], ["C", 0.1667, 0.1667, 0.3858], ["C", 0.3333, 0.5, 0.3858], ["C", 0.5, 0.8333, 0.3858], ["C", 0.5, 0.3333, 0.3858], ["C", 0.6667, 0.6667, 0.3858], ["C", 0.8333, 0.0, 0.3858], ["C", 0.6667, 0.1667, 0.3858], ["C", 0.8333, 0.5, 0.3858], ["C", 0.0, 0.8333, 0.3858], ["C", 0.0, 0.3333, 0.3858], ["H", 0.1667, 0.6667, 0.3611], ["H", 0.3333, 0.0, 0.3611], ["H", 0.1667, 0.1667, 0.3611], ["H", 0.3333, 0.5, 0.3611], ["H", 0.5, 0.8333, 0.3611], ["H", 0.5, 0.3333, 0.3611], ["H", 0.6667, 0.6667, 0.3611], ["H", 0.8333, 0.0, 0.3611], ["H", 0.6667, 0.1667, 0.3611], ["H", 0.8333, 0.5, 0.3611], ["H", 0.0, 0.8333, 0.3611], ["H", 0.0, 0.3333, 0.3611], ["Si", 0.9964, 0.4967, 0.9993], ["Si", 0.1669, 0.8332, 0.0074], ["Si", 0.998, 0.0026, 0.9985], ["Si", 0.1637, 0.3337, 0.9995], ["Si", 0.3358, 0.6673, 0.9992], ["Si", 0.3314, 0.1659, 0.9995], ["Si", 0.5016, 0.5012, 0.0006], ["Si", 0.6706, 0.8325, 0.9993], ["Si", 0.5034, 0.001, 0.9994], ["Si", 0.6671, 0.3315, 0.9987], ["Si", 0.8298, 0.6621, 0.9997], ["Si", 0.8338, 0.1664, 0.0002], ["C", 0.1662, 0.6649, 0.0138], ["C", 0.3346, 0.9998, 0.0145], ["C", 0.1659, 0.1668, 0.0137], ["C", 0.333, 0.4999, 0.014], ["C", 0.5022, 0.8333, 0.0134], ["C", 0.4999, 0.332, 0.0136], ["C", 0.6683, 0.667, 0.0153], ["C", 0.8329, 0.9998, 0.0147], ["C", 0.6672, 0.1668, 0.0147], ["C", 0.8326, 0.4989, 0.0144], ["C", 0.9986, 0.833, 0.0132], ["C", 0.9988, 0.3337, 0.0149], ["Si", 0.1664, 0.6656, 0.0586], ["Si", 0.3342, 0.0004, 0.0588], ["Si", 0.1662, 0.1672, 0.0575], ["Si", 0.3334, 0.4999, 0.0577], ["Si", 0.5013, 0.8334, 0.0575], ["Si", 0.5001, 0.3332, 0.0576], ["Si", 0.6668, 0.6666, 0.0582], ["Si", 0.8331, 0.0003, 0.0579], ["Si", 0.6672, 0.1668, 0.0579], ["Si", 0.8324, 0.4989, 0.0578], ["Si", 0.999, 0.8333, 0.0584], ["Si", 0.9991, 0.333, 0.058], ["C", 0.1667, 0.5, 0.0726], ["C", 0.3333, 0.8333, 0.0726], ["C", 0.1667, 1.0, 0.0726], ["C", 0.3333, 0.3333, 0.0726], ["C", 0.5, 0.6667, 0.0726], ["C", 0.5, 0.1667, 0.0726], ["C", 0.6667, 0.5, 0.0726], ["C", 0.8333, 0.8333, 0.0726], ["C", 0.6667, 1.0, 0.0726], ["C", 0.8333, 0.3333, 0.0726], ["C", 0.0, 0.6667, 0.0726], ["C", 0.0, 0.1667, 0.0726], ["Si", 0.1667, 0.5, 0.1163], ["Si", 0.3333, 0.8333, 0.1163], ["Si", 0.1667, 1.0, 0.1163], ["Si", 0.3333, 0.3333, 0.1163], ["Si", 0.5, 0.6667, 0.1163], ["Si", 0.5, 0.1667, 0.1163], ["Si", 0.6667, 0.5, 0.1163], ["Si", 0.8333, 0.8333, 0.1163], ["Si", 0.6667, 1.0, 0.1163], ["Si", 0.8333, 0.3333, 0.1163], ["Si", 0.0, 0.6667, 0.1163], ["Si", 0.0, 0.1667, 0.1163], ["C", 0.1667, 0.6667, 0.1309], ["C", 0.3333, 0.0, 0.1309], ["C", 0.1667, 0.1667, 0.1309], ["C", 0.3333, 0.5, 0.1309], ["C", 0.5, 0.8333, 0.1309], ["C", 0.5, 0.3333, 0.1309], ["C", 0.6667, 0.6667, 0.1309], ["C", 0.8333, 0.0, 0.1309], ["C", 0.6667, 0.1667, 0.1309], ["C", 0.8333, 0.5, 0.1309], ["C", 0.0, 0.8333, 0.1309], ["C", 0.0, 0.3333, 0.1309], ["Si", 0.1667, 0.6667, 0.1745], ["Si", 0.3333, 0.0, 0.1745], ["Si", 0.1667, 0.1667, 0.1745], ["Si", 0.3333, 0.5, 0.1745], ["Si", 0.5, 0.8333, 0.1745], ["Si", 0.5, 0.3333, 0.1745], ["Si", 0.6667, 0.6667, 0.1745], ["Si", 0.8333, 0.0, 0.1745], ["Si", 0.6667, 0.1667, 0.1745], ["Si", 0.8333, 0.5, 0.1745], ["Si", 0.0, 0.8333, 0.1745], ["Si", 0.0, 0.3333, 0.1745], ["C", 1.0, 0.5, 0.1889], ["C", 0.1667, 0.8333, 0.1889], ["C", 0.0, 0.0, 0.1889], ["C", 0.1667, 0.3333, 0.1889], ["C", 0.3333, 0.6667, 0.1889], ["C", 0.3333, 0.1667, 0.1889], ["C", 0.5, 0.5, 0.1889], ["C", 0.6667, 0.8333, 0.1889], ["C", 0.5, 1.0, 0.1889], ["C", 0.6667, 0.3333, 0.1889], ["C", 0.8333, 0.6667, 0.1889], ["C", 0.8333, 0.1667, 0.1889], ["Si", 1.0, 0.5, 0.2326], ["Si", 0.1667, 0.8333, 0.2326], ["Si", 0.0, 0.0, 0.2326], ["Si", 0.1667, 0.3333, 0.2326], ["Si", 0.3333, 0.6667, 0.2326], ["Si", 0.3333, 0.1667, 0.2326], ["Si", 0.5, 0.5, 0.2326], ["Si", 0.6667, 0.8333, 0.2326], ["Si", 0.5, 1.0, 0.2326], ["Si", 0.6667, 0.3333, 0.2326], ["Si", 0.8333, 0.6667, 0.2326], ["Si", 0.8333, 0.1667, 0.2326], ["C", 0.1667, 0.6667, 0.2472], ["C", 0.3333, 0.0, 0.2472], ["C", 0.1667, 0.1667, 0.2472], ["C", 0.3333, 0.5, 0.2472], ["C", 0.5, 0.8333, 0.2472], ["C", 0.5, 0.3333, 0.2472], ["C", 0.6667, 0.6667, 0.2472], ["C", 0.8333, 0.0, 0.2472], ["C", 0.6667, 0.1667, 0.2472], ["C", 0.8333, 0.5, 0.2472], ["C", 0.0, 0.8333, 0.2472], ["C", 0.0, 0.3333, 0.2472], ["H", 0.1667, 0.6667, 0.2719], ["H", 0.3333, 0.0, 0.2719], ["H", 0.1667, 0.1667, 0.2719], ["H", 0.3333, 0.5, 0.2719], ["H", 0.5, 0.8333, 0.2719], ["H", 0.5, 0.3333, 0.2719], ["H", 0.6667, 0.6667, 0.2719], ["H", 0.8333, 0.0, 0.2719], ["H", 0.6667, 0.1667, 0.2719], ["H", 0.8333, 0.5, 0.2719], ["H", 0.0, 0.8333, 0.2719], ["H", 0.0, 0.3333, 0.2719], ["O", 0.6948, 0.974, 0.7839], ["O", 0.9913, 0.4955, 0.9616], ["Ti", 0.3366, 0.1375, 0.9207], ["Ti", 0.3291, 0.6444, 0.9204], ["Hf", 0.633, 0.6684, 0.6994], ["Hf", 0.4591, 0.4522, 0.8791], ["O", 0.9814, 0.9962, 0.9617], ["Hf", 0.1442, 0.693, 0.7562], ["O", 0.4413, 0.5946, 0.8516], ["O", 0.107, 0.2819, 0.7271], ["O", 0.1847, 0.0897, 0.7972], ["Ti", 0.4756, 0.3277, 0.7036], ["O", 0.491, 0.6238, 0.9107], ["O", 0.6964, 0.0028, 0.9142], ["O", 0.712, 0.8946, 0.8407], ["O", 0.8299, 0.167, 0.6689], ["O", 0.1964, 0.9766, 0.9046], ["O", 0.235, 0.3528, 0.7844], ["O", 0.804, 0.3504, 0.7258], ["O", 0.0409, 0.8435, 0.848], ["Ti", 0.0299, 0.4976, 0.8253], ["O", 0.6914, 0.143, 0.8452], ["O", 0.8007, 0.2605, 0.7846], ["O", 0.6521, 0.4781, 0.7159], ["O", 0.3304, 0.6484, 0.7595], ["O", 0.2282, 0.024, 0.7293], ["O", 0.8147, 0.129, 0.7234], ["O", 0.5183, 0.5191, 0.9634], ["O", 0.8252, 0.8419, 0.9043], ["O", 0.6909, 0.3294, 0.6706], ["Hf", 0.1588, 0.1532, 0.7535], ["O", 0.9749, 0.0168, 0.729], ["O", 0.0288, 0.325, 0.8311], ["Hf", 0.8474, 0.5128, 0.9297], ["O", 0.8197, 0.6506, 0.9617], ["O", 0.9783, 0.5166, 0.6707], ["Hf", 0.1853, 0.9133, 0.8116], ["O", 0.4629, 0.7962, 0.809], ["O", 0.129, 0.3017, 0.6704], ["O", 0.6641, 0.8209, 0.6698], ["O", 0.3292, 0.7884, 0.901], ["O", 0.1669, 0.4807, 0.9088], ["O", 0.3396, 0.2966, 0.908], ["Ti", 0.8519, 0.5225, 0.6986], ["Ti", 0.4925, 0.8745, 0.7697], ["Ti", 0.8468, 0.6926, 0.7648], ["O", 0.3282, 0.1482, 0.9626], ["O", 0.024, 0.751, 0.7847], ["O", 0.8351, 0.1655, 0.9621], ["O", 0.5757, 0.3751, 0.8592], ["O", 0.1897, 0.8662, 0.6715], ["O", 0.3349, 0.9845, 0.8456], ["O", 0.0005, 0.6569, 0.904], ["O", 0.3776, 0.3147, 0.7399], ["O", 0.5301, 0.0593, 0.7636], ["Hf", 0.8199, 0.1046, 0.8184], ["O", 0.5258, 0.1866, 0.7167], ["O", 0.8444, 0.3312, 0.9143], ["Ti", 0.7927, 0.9352, 0.752], ["O", 0.5303, 0.5878, 0.7884], ["O", 0.9885, 0.1668, 0.9127], ["Ti", 0.0232, 0.3312, 0.9312], ["O", 0.6742, 0.529, 0.9106], ["Ti", 0.9832, 0.1484, 0.6951], ["Hf", 0.6363, 0.2689, 0.7661], ["Ti", 0.8514, 0.9944, 0.9303], ["Hf", 0.9659, 0.3225, 0.7523], ["Ti", 0.3206, 0.9845, 0.7012], ["O", 0.6866, 0.825, 0.9613], ["O", 0.5099, 0.0151, 0.9624], ["Ti", 0.3835, 0.5018, 0.763], ["O", 0.5999, 0.8439, 0.7357], ["O", 0.9534, 0.6485, 0.7304], ["Hf", 0.5262, 0.1628, 0.8515], ["O", 0.9712, 0.1545, 0.7785], ["O", 0.7768, 0.7543, 0.7321], ["O", 0.9887, 0.012, 0.6701], ["O", 0.2904, 0.307, 0.8485], ["O", 0.8391, 0.8405, 0.7842], ["O", 0.3537, 0.1732, 0.6724], ["O", 0.0526, 0.5069, 0.7823], ["Ti", 0.1489, 0.2367, 0.8229], ["O", 0.2919, 0.858, 0.7817], ["Ti", 0.6969, 0.4792, 0.8244], ["Ti", 0.6462, 0.6507, 0.936], ["O", 0.979, 0.0676, 0.8399], ["Hf", 0.6578, 0.147, 0.9313], ["Ti", 0.5606, 0.7156, 0.8239], ["O", 0.7342, 0.5061, 0.7803], ["Ti", 0.6895, 0.173, 0.6976], ["O", 0.1468, 0.3367, 0.9626], ["O", 0.3306, 0.6722, 0.962], ["O", 0.5598, 0.2713, 0.8085], ["O", 0.854, 0.4766, 0.8357], ["O", 0.679, 0.3302, 0.961], ["O", 0.5085, 0.1528, 0.9014], ["Hf", 0.8656, 0.8594, 0.8584], ["O", 0.5042, 0.482, 0.6701], ["O", 0.8073, 0.6465, 0.6717], ["O", 0.33, 0.6589, 0.6704], ["O", 0.43, 0.5611, 0.719], ["Hf", 0.1665, 0.8001, 0.8805], ["O", 0.7231, 0.6564, 0.839], ["O", 0.1525, 0.6668, 0.8421], ["Ti", 0.3017, 0.634, 0.7116], ["O", 0.1159, 0.5241, 0.724], ["O", 0.5199, 0.0238, 0.6726], ["O", 0.3097, 0.816, 0.7211]]}, "definitions": "The barrier for holes is the channel's valence edge less the insulator's, and that for electrons is the insulator's conduction edge less the channel's. By our own rule, the glass's valence edge passes over one filled level for every 20 anions, which in oxides usually puts it 0.2 to 0.7 eV under the highest, and with nitrogen can put it further. Its conduction edge passes over up to as many empty levels that are spread over fewer than ten atoms.", "run_times": ["r²SCAN and HSE06 on the channel's crystal (8 atoms): 8 s on 16 vCPUs (Intel Xeon).", "melt, quench and vibrations of the glass with PET-MAD, 6 runs (105 atoms): 894 to 1,101 s each on 4 vCPUs (Intel Xeon).", "r²SCAN relaxation of the glass in the DFT code, 6 runs (105 atoms): 194 to 494 s each on 16 vCPUs (AMD EPYC).", "levels of the glass in the DFT code, once with HSE06 and twice with dielectric-dependent PBE0, 6 runs (105 atoms): 345 to 821 s each on 16 vCPUs (AMD EPYC, Intel Xeon).", "melt and quench of the insulator on the channel with PET-MAD, 10 runs (276 atoms): 770 to 1,872 s each on 16 vCPUs (AMD EPYC, Intel Xeon).", "r²SCAN relaxation of the stack in the DFT code, 10 runs (372 atoms): 232 to 627 s each on 16 vCPUs (AMD EPYC, Intel Xeon)."]}